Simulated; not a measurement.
{"film": "amorphous In–Ga–Zn oxide (In:Ga:Zn = 2:2:1)", "defect": "one added H", "method": "Plane-wave PAW DFT in VASP 6.6.1, with the potentials In_d, Ga_d_GW, Zn, O and H, at 450 eV, in a periodic amorphous cell of about 72 metal atoms, made self-consistent at the one k-point (¼, ¼, ¼). Each run begins with a rough one in PBEsol, which in a charged cell gives a BRMIX warning, as it starts from neutral atoms. Every run is a single point at a structure that r²SCAN relaxed in our DFT code, in a cell that a learned potential had quenched. A defect's structure is a minimum from a search about one site. It needn't be the lowest there, nor its charge the stable one. The cell has one defect for about 100 O, and a uniform background cancels any charge. Its O are matched to the perfect film's by the least movement, which also names any vacant site, and a distance from the defect is from the nearest of that site and its H. r²SCAN and LAK are meta-GGAs, and HSE06 is a screened hybrid. A quadrupole coupling, as NMR sees it, is C_Q = eQV_zz/h, where V_zz is the largest principal value in size of the electric field gradient at the nucleus, with the atoms at rest and no spin. η is that tensor's asymmetry, from 0 to 1, and near 1 the sign of C_Q means little. Q is 2.85783 for ²H, −25.58 for ¹⁷O, 772 for ¹¹⁵In, 107 for ⁷¹Ga and 122 for ⁶⁷Zn, in mb (Pyykkö, Mol. Phys. 116, 1328, 2018), the last good to 8%. The cores are frozen, so their polarisation is left out. The atoms described are any H, any hydroxyl's O, the nearest metal to any H on metal and, where electrons are trapped, the nearby metal or pair of metals whose spheres gain most s electrons in r²SCAN. Beside an H, those must also match the metals that hold the electrons in our DFT code. If that leaves no O or no metal, the most changed one is added, which is that within 4 Å whose 1s level the defect moves most, up or down. In, Ga and Zn count as bonded to O within 2.65, 2.35 and 2.5 Å, and to H within 2.45, 2.2 and 2.25, and H to O within 1.3.", "film's_making": "The film is modelled by 8 cubic, periodic and stoichiometric cells of 168 atoms, with no surface and no hydrogen of their own. A learned potential cooled each from a melt, at 10 K/ps from 1,900 to 700 K, at no pressure. r²SCAN relaxed the cells to zero pressure, though a cube keeps a shear stress of about 1 GPa, and aged them: it put a vacancy (neutral, and +2) or a proton at each O, or a hydride beside each metal atom, relaxed, undid that and relaxed again, and kept any form that was over 0.04 eV lower with no O–O or metal–metal bond. A wider search can still find lower ones. A sputtered or ALD film isn't made so, and its structure may differ.", "known_errors": "Against PySCF's r²SCAN with all electrons in 11 small molecules, the gradients at In, Ga and Zn were on average 10 to 12% too small with the usual potentials, and 2 to 4% with semicore ones, which free the next s and p shells. With either they were about 4% too small at O, and 3% too large at H. In four cells of amorphous InGaZnO₄, semicore potentials raised In's by 10%, Ga's by 9% and Zn's by 4%. No value here is corrected for that. In five defects' cells with the usual potentials, a cutoff of 600 eV or four k-points moved an element's in r²SCAN by under 1% on average. No larger cell was tried, and no second code has repeated a film.", "lab_check": "Against seven measured couplings of Zn, Ga and O in crystalline oxides and hydroxides, r²SCAN's median miss was 20%, which misses our bar of 15%, LAK's 20% and HSE06's 18%. r²SCAN's were 20 to 26% too small at three Ga, 43% at the one Zn, and up to 17% too large at three O. With semicore potentials, which we tried afterwards, its median miss was 18%. We found none at In or H, or in a film.", "series": "Quadrupole couplings: added H atoms in amorphous In–Ga–Zn oxide (In:Ga:Zn = 2:2:1)", "cell": {"name": "cell 2, site 127", "atoms_with_no_defect": "In28 Ga28 Zn14 O98", "side_Å": 12.9, "film's_density_g/cm³": 5.88}, "charge": "+1", "hydrogen_is": "a hydroxyl", "atoms_within_4_Å_of_the_defect_or_described_below,_by_their_numbers_in_this_cell,_xyz_in_Å": "H 168: 0.00 0.00 0.00; O 127: 0.19 0.73 -0.60; Ga 35: 0.10 -0.05 -2.32; O 86: 1.09 -2.09 -0.33; Zn 61: 1.87 1.80 0.21; O 163: -2.41 -0.71 -0.80; O 149: -0.78 -1.78 1.81; O 79: -1.72 1.39 1.68; Ga 42: -2.76 0.62 0.36; O 150: 0.96 1.80 2.20; O 136: 3.00 0.26 -0.26; In 11: -0.63 0.10 2.99; Ga 48: 2.79 -1.48 0.14; Ga 32: 0.67 -2.85 1.36; O 74: -0.49 -1.74 -2.82; O 148: 1.85 -0.01 -2.93; O 117: -1.05 1.14 -3.14; Ga 45: 0.46 -2.96 -1.83; O 88: 2.30 -1.99 1.85; In 24: -0.42 3.29 1.63; O 144: -3.10 1.96 -0.90; In 3: -2.67 -2.81 -0.52; O 100: 1.87 3.20 -1.26; O 153: -0.98 3.83 -0.34", "about_this_form": ["The film doesn't go back once this defect is undone, so its changes include a lasting rearrangement."], "nuclei": [{"nucleus": "²H of atom 168", "is": "a hydroxyl's H", "neighbours_(and_how_many_O_each_metal_has)": "nearest O at 0.967 and 2.38 Å; its O has Ga at 1.89 Å (4 O), Zn at 2.15 Å (5 O)", "C_Q_MHz": {"r²SCAN": 0.298, "LAK": 0.299, "HSE06": 0.3}, "η": {"r²SCAN": 0.07, "LAK": 0.07, "HSE06": 0.07}}, {"nucleus": "¹⁷O of atom 127", "is": "a hydroxyl's O", "neighbours_(and_how_many_O_each_metal_has)": "Ga at 1.89 Å (4 O), Zn at 2.15 Å (5 O); H at 0.967 Å", "from_the_defect_Å": 0.97, "in_the_perfect_film": "Ga at 1.87 Å (4 O), Ga at 1.88 Å (4 O), Zn at 2.10 Å (5 O)", "moved_from_there_Å": 0.25, "in_the_perfect_film_in_r²SCAN": {"C_Q_MHz": 5.01, "η": 0.23}, "C_Q_MHz": {"r²SCAN": 7.32, "LAK": 7.25, "HSE06": 7.39}, "η": {"r²SCAN": 0.8, "LAK": 0.88, "HSE06": 0.78}}, {"nucleus": "⁷¹Ga of atom 35", "is": "the most changed metal within 4 Å", "neighbours": "O at 1.84, 1.85, 1.86 and 1.89 Å; nearest metal Ga at 2.97 Å", "from_the_defect_Å": 2.32, "in_the_perfect_film": "O at 1.85, 1.85, 1.86 and 1.88 Å; nearest metal Ga at 3.02 Å", "moved_from_there_Å": 0.06, "in_the_perfect_film_in_r²SCAN": {"C_Q_MHz": 15.4, "η": 0.51}, "C_Q_MHz": {"r²SCAN": 14.7, "LAK": 14.8, "HSE06": 15.2}, "η": {"r²SCAN": 0.13, "LAK": 0.12, "HSE06": 0.13}}], "other_atoms_within_4_Å": {"columns": "the atom (and its neighbours), its distance from the defect in Å, C_Q in MHz in the perfect film in r²SCAN, the same here in r²SCAN, LAK and HSE06, and η here in r²SCAN", "rows": ["O 86 (Ga3) 2.38 5.19 4.49 4.21 4.66 0.08", "Zn 61 (5 O) 2.60 10.8 8.8 8.9 8.7 0.81", "O 163 (In2Ga) 2.64 5.21 3.84 3.62 4.01 0.33", "O 149 (InGa2) 2.66 5.15 4.71 4.40 4.91 0.28", "O 79 (In2GaZn) 2.78 2.72 3.47 3.26 3.62 0.39", "Ga 42 (4 O) 2.85 -19.5 -18.8 -18.8 -19.6 0.64", "O 150 (In2GaZn) 3.00 -2.53 -2.51 -2.35 -2.63 0.60", "O 136 (Ga2Zn) 3.03 5.63 5.38 5.11 5.50 0.20", "In 11 (6 O, was 5 O) 3.06 327 306 304 321 0.31", "Ga 48 (4 O) 3.16 19.9 19.9 19.8 20.7 0.36", "Ga 32 (4 O) 3.23 21.0 22.4 22.6 23.4 0.84", "O 74 (InGa2) 3.35 5.87 5.92 5.55 6.16 0.59", "O 148 (Ga2Zn) 3.47 5.22 5.24 4.88 5.44 0.90", "O 117 (InGa2) 3.50 5.43 5.72 5.35 5.95 0.18", "Ga 45 (4 O) 3.51 -13.9 -16.9 -17.0 -17.7 0.66", "O 88 (Ga3) 3.56 5.85 5.84 5.51 6.04 0.34", "In 24 (5 O) 3.69 281 251 245 266 0.69", "O 144 (InGa2, was In2Ga2) 3.77 -3.01 4.13 3.89 4.30 0.53", "In 3 (5 O) 3.92 188 -162 -160 -172 0.78", "O 100 (InGaZn2) 3.92 2.10 2.03 1.98 2.08 0.48", "O 153 (In2GaZn) 3.96 2.81 2.51 2.30 2.72 0.63"]}, "run_times": ["r²SCAN ground state, with core levels and field gradients, in VASP, 2 runs (168 to 169 atoms): 610 to 746 s each on 16 vCPUs (AMD EPYC, Intel Xeon).", "LAK ground state, with core levels and field gradients, in VASP (169 atoms): 654 s on 16 vCPUs (Intel Xeon).", "HSE06 ground state, with core levels and field gradients, in VASP (169 atoms): 2,859 s on 16 vCPUs (Intel Xeon)."]}